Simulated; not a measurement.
{"formula": "Mn3Co4Al", "space_group": "I4/mmm", "property": "Bader charges", "method": {"name": "r²SCAN, with Bader's analysis of the density", "program": "our DFT code", "known_error": "In our tests on over 100 crystals, our DFT code's and VASP's mean charges of an element differed by 0.01 e in the median, and by about 0.3 e at most, in perchlorates, where our DFT code's match a calculation with all the electrons."}, "notes": ["A Bader charge is not an oxidation state: in a salt it's usually smaller, and in an alloy it also counts how the atoms share the space.", "Our own script averages the atoms' charges, and gives any maximum of the density on a bond between two like atoms of a non-metal or metalloid to those atoms.", "Electrons between the atoms, as in an electride, count as an atom's unless the density has a maximum there.", "The remaining notes are on the crystal's structure and ground state.", "r²SCAN puts the magnetic metals Cr, Fe and Co too low in energy beside many of their compounds, so one that has been made can seem unstable, most of all where that element is among its competing phases.", "r²SCAN can give a metal moments that are too large, or that the real one lacks, and can choose the wrong order.", "r²SCAN's large moments on Mn made several metals' volumes over 5% too large in our tests."], "values": {"mean_charges_e": {"Mn": 0.46, "Co": -0.82, "Al": 1.9}, "mean_basin_volumes_Å3": {"Mn": 10.5, "Co": 13.6, "Al": 5.5}}, "structure": {"cell": {"a": 4, "c": 11.385}, "sites": [["Mn", "2a", 0, 0, 0], ["Mn", "4e", 0, 0, 0.2507], ["Co", "8g", 0, 0.5, 0.1279], ["Al", "2b", 0, 0, 0.5]], "relaxed_in": "r²SCAN", "starting_structure": "a calculated one from the Alexandria database"}, "ground_state": {"method": "r²SCAN", "program": "our DFT code", "energy_above_hull_meV_per_atom": 45, "magnetic_order": "ferromagnetic"}, "run_times": {"this_property": ["Our DFT code, r²SCAN single point with Bader charges (8 atoms, 864 k-points, spin-polarised): 69 s on 4 vCPUs (AMD EPYC)."]}}